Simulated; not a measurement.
{"formula": "C8H12CuN4O6V2", "space_group": "P2_1/c", "property": "orbital make-up of the electronic states", "method": {"name": "r²SCAN+rVV10, with Löwdin's projections of the states", "program": "our DFT code", "known_error": "In our tests on 61 crystals, our DFT code and VASP agreed within 0.05 eV on a centre and 1 point on a share nine times in ten, but another choice of orbitals often changes a share by 10 to 60% of itself, and typically moves a centre by 0.1 eV, or by 0.3 for an early metal's d and 0.7 for a metal's p."}, "notes": ["Our DFT code projects the states on free atoms' orbitals, made orthogonal by Löwdin's method, and our own script averages over energy, so counts and shares are approximate.", "A shell's centre is the mean energy of the middle 80% of its filled states, over all its element's atoms, and its marks are the means around their 10% and 90% points. Its count includes its share of the bonds, so a formally empty shell has one too.", "What a shell has below the lowest energy that is counted, as in the 2s bands of N, O and F, is left out, so its count can be short.", "Energies are from the valence-band top, and states are counted down to −12 eV. A shell may have gaps between its marks, so its centre is a mean and needn't be a level. Weight in a distant band can pull a mark far out, and the centre too.", "The shares of the highest filled and the lowest empty state are means over any states that are degenerate with them. Those within 0.3 eV can differ, since a flatter band nearby can outweigh that state.", "The rest of the states lies in shells that aren't named, such as most elements' outer s, or in no orbital, as between the atoms. Most metals' empty p shells aren't projected on, so their neighbours' counts and shares take in part of that weight.", "The remaining notes are on the crystal's structure and ground state.", "r²SCAN binds monovalent Cu in oxides too weakly against divalent Cu and the metal, by about 0.1 eV for each Cu atom in our test against measurement. So it makes Cu₂O unstable against CuO and Cu, though the real one is stable.", "Without a U, the gap in r²SCAN+rVV10 of a compound with moments on an open d shell can be several times too narrow.", "r²SCAN+rVV10 can choose the wrong magnetic order, or give one to a crystal that really has none."], "caution": "The crystal's structure or ground state is in some doubt; see the notes after the results.", "structure": {"cell": {"a": 7.568, "b": 5.28, "c": 16.891, "beta": 101.69}, "sites": [["Cu", "2a", 0, 0, 0], ["V", "4e", 0.0605, 0.0145, 0.8076], ["C", "4e", 0.2104, 0.5386, 0.9705], ["C", "4e", 0.2675, 0.6588, 0.0959], ["C", "4e", 0.3217, 0.139, 0.5136], ["C", "4e", 0.4701, 0.1824, 0.6613], ["O", "4e", 0.0306, 0.0631, 0.1131], ["O", "4e", 0.0911, 0.7318, 0.7528], ["O", "4e", 0.2546, 0.1481, 0.8368], ["N", "4e", 0.177, 0.7237, 0.0228], ["N", "4e", 0.356, 0.0593, 0.5925], ["H", "4e", 0.1523, 0.543, 0.907], ["H", "4e", 0.2673, 0.76, 0.1512], ["H", "4e", 0.3803, 0.1916, 0.9944], ["H", "4e", 0.3989, 0.1906, 0.7114], ["H", "4e", 0.4042, 0.577, 0.8207], ["H", "4e", 0.4987, 0.6268, 0.3558]], "relaxed_in": "r²SCAN+rVV10", "starting_structure": "a measured one from the Crystallography Open Database"}, "values": {"filled_shells": {"Cu 3d": {"electrons_per_atom": 9.2, "centre_eV": -2.26, "lower_mark_eV": -4.7, "upper_mark_eV": -0.9}, "V 3d": {"electrons_per_atom": 3.0, "centre_eV": -4.0, "lower_mark_eV": -5.2, "upper_mark_eV": -2.3}, "C 2p": {"electrons_per_atom": 2.8, "centre_eV": -5.25, "lower_mark_eV": -9.5, "upper_mark_eV": -0.8}, "O 2p": {"electrons_per_atom": 4.8, "centre_eV": -3.12, "lower_mark_eV": -5.0, "upper_mark_eV": -1.5}, "N 2p": {"electrons_per_atom": 3.3, "centre_eV": -5.19, "lower_mark_eV": -9.8, "upper_mark_eV": -1.6}, "H 1s": {"electrons_per_atom": 0.7, "centre_eV": -6.14, "lower_mark_eV": -9.6, "upper_mark_eV": -3.8}}, "shares_within_0.3_eV_of_the_valence_band_top_percent": {"C 2p": 36, "Cu 3d": 25, "O 2p": 18, "N 2p": 12, "V 3d": 2, "the rest": 6}, "shares_within_0.3_eV_of_the_conduction_band_bottom_percent": {"Cu 3d": 37, "V 3d": 31, "O 2p": 15, "N 2p": 7, "C 2p": 1, "the rest": 9}, "shares_of_the_highest_filled_state_percent": {"Cu 3d": 31, "O 2p": 25, "N 2p": 19, "C 2p": 12, "V 3d": 3, "H 1s": 1, "the rest": 10}, "shares_of_the_lowest_empty_state_percent": {"Cu 3d": 53, "O 2p": 14, "V 3d": 11, "N 2p": 10, "C 2p": 1, "the rest": 10}, "other_spins_edge_below_the_valence_band_top_eV": 0.15, "other_spins_edge_above_the_conduction_band_bottom_eV": 0.18, "top_and_bottom_have_opposite_spins": true}, "ground_state": {"method": "r²SCAN+rVV10", "program": "our DFT code", "energy_above_hull_meV_per_atom": 178, "magnetic_order": "ferromagnetic", "kind_of_order_is_decided_in_this_method": false}, "notes_on_the_results": {"notes": ["The remaining notes are on the crystal's structure and ground state.", "The magnetic order is undecided, since the lowest states are too close to rank with confidence."]}, "run_times": {"this_property": ["Our DFT code, r²SCAN+rVV10 single point with density of states (66 atoms, 60 k-points, 352-point k-mesh for the density of states, spin-polarised): 7.8 min on 16 vCPUs (AMD EPYC)."]}}